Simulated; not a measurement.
{"material": "amorphous As₂₆Ge₂₁Te₄₈S₅", "family": "selector and phase-change alloys", "design": {"base": "Te", "second": "As", "second_percent": 26, "third": "Ge", "third_percent": 21, "fourth": "S", "fourth_percent": 5}, "nominal_atomic_percent": {"As": 26.0, "Ge": 21.0, "S": 5.0, "Te": 48.0}, "method": "One cell of this glass, which learned potentials quenched from the melt and DFT then relaxed. One cell's values scatter about the glass's. The melts were cooled under a load, which was chosen to bring six trial glasses near their measured densities. So fast a quench leaves more disorder than a real glass has, and the composition may really crystallise or unmix. VASP then calculated the cells in r²SCAN+rVV10 at one k-point, without spin. A cell counts as relaxed if no force is over 0.15 eV/Å. A learned potential proposes how the ions follow a strain or a field, and directions in which it slides are pinned. That can leave one cell's modulus a fifth too high. The moduli are Voigt's averages, an upper bound. Neighbours are counted within 0.4 Å of the sum of their covalent radii but not across four-membered rings, and their means are over the atoms. The mean bond length averages each kind of bond's median. The formation energy is from the elements' crystals and molecules, whose runs had their own cutoff and k-meshes, with no correction. The electrons' responses are plain r²SCAN's. The spectrum is of independent electrons on a finer mesh, with the empty bands raised by HSE06's shift. Tauc's line is fitted where α is 100,000 to 400,000 per cm. The index is at 1550 nm, from that spectrum alone. The index leaves out the defects' absorption, below the Tauc gap or under 0.25 eV in r²SCAN. A nearly gapless cell's index can be a fifth from the others'.", "check_against_measurements": {"summary": "Against measurements on chalcogenide films and glasses, this method's mean error, and its root-mean-square error in a change, were: density 3% low and 4% (32 cases, and 1 with no value); Young's modulus 14% low and 20% (32 cases); index 7% high and 11% (18 cases); dielectric constant κ 4% high and 24% (8 cases, and 2 with no value); Tauc gap 22% low and 29% (27 cases). Over amorphous materials of all sorts, they were 1% high and 2% for 50 bond lengths, and 1% high and 13% for 53 coordination numbers. Between like materials the Tauc gap did no better than predicting no change. There were too few cases to judge dielectric constant κ. No formation energy or thermal conductivity was compared.", "properties": {"density": {"bar": "met", "least_change_taken_as_resolved": "10%"}, "Young's modulus": {"bar": "missed, with an error in a change of 20%, against a bar of 13% and 44% for predicting no change", "least_change_taken_as_resolved": "22%"}, "refractive index": {"bar": "missed, with an error in a change of 11%, against a bar of 3.5% and 22% for predicting no change", "least_change_taken_as_resolved": "13%"}, "mean bond length": {"bar": "missed, with an error in a change of 2.7% among films, against a bar of 2% and 22% for predicting no change", "least_change_taken_as_resolved": "4%"}, "mean coordination number": {"bar": "missed, with an error in a change of 13% (15% among films), against a bar of 10% and 69% for predicting no change", "least_change_taken_as_resolved": "17%"}}, "failed": {"Tauc gap, between like materials": "an error in a change of 29%, against a bar of 9% and 24% for predicting no change"}}, "atoms_in_the_cell": {"As": 26, "Ge": 21, "S": 5, "Te": 48}, "density_g_per_cm3": 5.109, "youngs_modulus_gpa": 21.922, "mean_coordination": 2.72, "mean_bond_length_angstrom": 2.578, "formation_energy_ev_per_atom": 0.04, "bulk_modulus_gpa": 16.319, "shear_modulus_gpa": 8.589, "failures": [], "structure_from_the_learned_potential": {"cubic_cell_side_angstrom": 14.636, "positions_angstrom": {"As": [[8.175, 7.183, 6.749], [4.355, 13.938, 5.331], [0.941, 8.075, 8.763], [1.583, 10.276, 9.529], [4.397, 4.351, 14.294], [9.397, 10.914, 3.069], [0.041, 12.668, 1.945], [12.579, 9.844, 4.128], [14.486, 1.194, 13.871], [6.9, 3.645, 8.328], [2.725, 10.194, 11.784], [0.596, 3.598, 13.689], [0.062, 12.512, 12.526], [2.575, 12.912, 8.712], [11.588, 10.57, 1.955], [6.745, 6.575, 4.795], [13.189, 7.505, 3.56], [10.57, 10.318, 9.783], [8.186, 0.372, 0.151], [13.132, 8.698, 11.815], [10.912, 4.869, 8.303], [2.989, 6.829, 9.228], [12.001, 8.316, 9.644], [8.089, 2.784, 14.131], [6.592, 7.561, 8.604], [6.766, 13.981, 4.688]], "Ge": [[7.559, 14.143, 12.562], [11.512, 3.228, 0.17], [1.495, 11.984, 3.876], [9.557, 1.854, 5.464], [4.942, 7.384, 12.472], [1.392, 1.074, 3.885], [9.618, 11.978, 6.537], [4.617, 6.8, 7.383], [0.327, 7.3, 11.024], [6.991, 6.69, 1.022], [6.699, 10.862, 11.26], [0.148, 4.658, 5.426], [8.724, 4.855, 7.187], [9.24, 10.169, 13.833], [0.927, 8.033, 3.985], [10.496, 11.387, 12.05], [1.696, 4.691, 9.162], [0.917, 11.437, 14.616], [4.902, 2.001, 13.562], [2.649, 1.627, 10.689], [14.217, 10.723, 10.87]], "S": [[8.982, 4.003, 5.126], [2.955, 1.082, 12.865], [6.213, 12.381, 12.916], [4.762, 9.428, 11.106], [3.167, 3.776, 10.613]], "Te": [[0.323, 0.709, 9.961], [2.173, 7.114, 12.863], [6.514, 1.707, 11.509], [0.952, 3.037, 7.261], [10.757, 12.982, 4.201], [7.964, 11.616, 0.975], [7.988, 8.536, 12.236], [9.439, 3.672, 1.716], [8.6, 6.069, 13.721], [10.21, 2.83, 12.559], [2.09, 8.345, 1.72], [14.052, 4.975, 10.397], [4.959, 4.287, 6.706], [11.865, 1.708, 6.657], [4.052, 12.218, 3.305], [5.696, 0.427, 0.905], [3.455, 11.48, 14.591], [7.751, 0.531, 6.823], [9.779, 0.921, 3.054], [13.295, 5.085, 0.059], [6.728, 12.276, 9.014], [14.399, 9.126, 0.506], [14.143, 2.886, 3.603], [10.61, 9.404, 5.842], [3.887, 0.608, 8.641], [12.571, 11.869, 9.157], [10.77, 8.529, 0.509], [1.242, 10.043, 5.632], [12.934, 1.338, 11.723], [12.556, 1.008, 0.967], [5.248, 8.465, 0.321], [10.196, 6.486, 10.26], [10.675, 2.336, 9.052], [2.267, 3.742, 1.083], [12.283, 12.358, 13.635], [12.767, 6.286, 5.846], [4.834, 8.34, 5.264], [2.261, 6.022, 4.919], [0.673, 13.85, 5.536], [3.117, 12.731, 11.297], [8.392, 7.672, 3.022], [3.853, 1.743, 4.311], [4.498, 11.379, 7.652], [1.699, 0.017, 1.523], [9.404, 13.524, 10.864], [5.819, 4.462, 1.856], [6.681, 5.47, 10.185], [7.234, 11.465, 5.259]]}}, "structure_relaxed_by_dft": {"cubic_cell_side_angstrom": 14.692, "positions_angstrom": {"As": [[8.136, 7.215, 6.826], [4.494, 13.977, 5.354], [0.911, 8.087, 8.788], [1.543, 10.322, 9.506], [4.372, 4.408, 14.321], [9.46, 11.096, 3.072], [0.099, 12.802, 1.915], [12.663, 9.835, 4.232], [14.445, 1.116, 13.906], [6.944, 3.62, 8.355], [2.712, 10.298, 11.742], [0.568, 3.505, 13.712], [0.04, 12.615, 12.502], [2.676, 13.013, 8.708], [11.712, 10.435, 2.0], [6.671, 6.564, 4.873], [13.279, 7.507, 3.608], [10.57, 10.275, 9.869], [8.174, 0.354, 0.129], [13.128, 8.723, 11.836], [10.986, 4.856, 8.325], [2.948, 6.873, 9.31], [12.043, 8.306, 9.651], [8.027, 2.747, 14.102], [6.613, 7.556, 8.755], [6.902, 14.046, 4.635]], "Ge": [[7.61, 14.144, 12.599], [11.511, 3.211, 0.143], [1.569, 12.008, 3.839], [9.62, 1.928, 5.433], [4.793, 7.346, 12.528], [1.526, 1.101, 3.924], [9.804, 12.012, 6.471], [4.617, 6.85, 7.508], [0.308, 7.336, 11.081], [6.971, 6.745, 1.053], [6.7, 10.854, 11.297], [0.215, 4.652, 5.452], [8.761, 4.885, 7.251], [9.285, 10.15, 13.916], [0.928, 8.092, 4.125], [10.56, 11.372, 12.13], [1.704, 4.711, 9.2], [0.958, 11.583, 14.593], [4.85, 2.01, 13.589], [2.615, 1.629, 10.7], [14.241, 10.752, 10.896]], "S": [[9.006, 4.065, 5.147], [2.897, 1.084, 12.893], [6.255, 12.384, 12.958], [4.75, 9.463, 11.107], [3.176, 3.774, 10.635]], "Te": [[0.295, 0.698, 10.002], [2.049, 7.224, 13.025], [6.548, 1.683, 11.575], [0.968, 3.04, 7.314], [10.882, 13.097, 4.153], [7.986, 11.653, 0.973], [7.993, 8.578, 12.25], [9.395, 3.725, 1.658], [8.657, 6.094, 13.867], [10.195, 2.895, 12.59], [2.063, 8.785, 1.914], [14.115, 4.991, 10.423], [4.927, 4.312, 6.849], [11.942, 1.735, 6.618], [4.133, 12.347, 3.277], [5.659, 0.402, 0.841], [3.487, 11.494, 14.653], [7.855, 0.513, 6.797], [9.738, 1.075, 2.984], [13.324, 5.04, 14.622], [6.85, 12.258, 9.003], [14.348, 9.367, 0.661], [14.294, 2.877, 3.629], [10.658, 9.406, 5.882], [4.023, 0.619, 8.752], [12.547, 11.858, 9.187], [10.729, 8.43, 0.594], [1.209, 10.165, 5.721], [12.927, 1.399, 11.741], [12.536, 0.982, 0.984], [5.205, 8.476, 0.293], [10.288, 6.455, 10.313], [10.738, 2.307, 9.027], [2.264, 3.78, 1.061], [12.37, 12.307, 13.731], [12.82, 6.193, 5.831], [4.871, 8.407, 5.383], [2.308, 6.03, 4.862], [0.797, 13.894, 5.529], [3.141, 12.818, 11.297], [8.301, 7.73, 3.121], [4.013, 1.743, 4.351], [4.563, 11.402, 7.716], [1.727, 0.088, 1.52], [9.474, 13.497, 10.918], [5.769, 4.522, 1.848], [6.729, 5.381, 10.24], [7.398, 11.482, 5.118]]}}, "run_times": ["melt and quench on a learned NEP in LAMMPS, and an anneal on PET-MAD-S 1.6, 6 runs (100 atoms): 896 to 1,293 s each on 4 vCPUs (AMD EPYC).", "r²SCAN+rVV10 relaxation in VASP, 6 runs (100 atoms): 661 to 1,878 s each on 16 vCPUs (AMD EPYC, Intel Xeon).", "r²SCAN response to a field in VASP, 3 runs (100 atoms): 1,800 to 4,118 s each on 16 vCPUs (AMD EPYC, Intel Xeon).", "r²SCAN+rVV10 force constants in VASP, 3 runs (100 atoms): 749 to 836 s each on 16 vCPUs (AMD EPYC, Intel Xeon).", "r²SCAN+rVV10 elastic constants in VASP, 6 runs (100 atoms): 884 to 1,396 s each on 16 vCPUs (AMD EPYC).", "HSE06 levels in VASP, 4 runs (100 atoms): 147 to 192 s each on 16 vCPUs (AMD EPYC, Intel Xeon).", "r²SCAN optical spectrum in VASP, 4 runs (100 atoms): 523 to 1,053 s each on 16 vCPUs (AMD EPYC, Intel Xeon).", "r²SCAN response to a field in VASP, with no result: 7,635 s on 16 vCPUs (AMD EPYC)."]}